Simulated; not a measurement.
{"formula": "CaScAg6", "space_group": "C2/m", "property": "optical response and colour of a metal", "method": {"name": "r²SCAN", "program": "dft", "known_error": "In our tests on 21 metals, its reflectance near 633 nm missed the measured one by 4 percentage points in the median, but by 19 to 28 in copper, TiN and AuAl₂, and in an earlier test by 38 in VN."}, "notes": ["The spectrum is that of independent particles, without local fields or spin–orbit coupling. The free electrons' damping isn't calculated, but taken as 0.1 eV. The transitions between bands are smeared by 0.1 eV, and their lifetimes, which would smooth peaks and dips, are left out.", "A reflectance is a flat surface's at normal incidence, and the colour is that of its mirror reflection in daylight. They and ε are means over polarisations. The film is free-standing and has that mean ε, and the sunlight is AM1.5G. The sphere is far smaller than the wavelength, and a value for a range is a mean over photon energy.", "r²SCAN puts the filled d bands of Ag too high, so any transitions from them begin too low, in a true metal by some tenths of an eV.", "The lowest plasmon is taken as the first energy at which ε₁ rises through zero with an ε₂ under 2, or under 5 if that zero is sharp. The strongest peak of energy loss can lie far higher. Over 8 eV ε₁ often grazes zero, so the plasmon can be many eV wide, and another zero could have counted. Its energy hasn't been tested against measurement."], "values": {"unscreened_plasma_energy_of_free_electrons_eV": 4.63, "least_unscreened_plasma_energy_over_polarisations_eV": 4.05, "polarisation_of_plasmon_and_onset": "in the direction in which the crystal conducts best", "lowest_plasmon_eV": 9.49, "interband_onset_eV": null, "reflectance_percent": {"450 nm": 52, "550 nm": 57, "633 nm": 59, "650 nm": 60}, "permittivity_at_633_nm": {"ε1": -5.4, "ε2": 11}, "interband_ε2": {"0.5 eV": 97, "0.75 eV": 54, "1 eV": 28, "1.25 eV": 18, "1.5 eV": 13, "2 eV": 11, "3 eV": 8.3, "5 eV": 5.7}, "plasmonic_quality_−ε1/ε2_at_633_nm": 0.49, "colour_CIELAB": {"L*": 80, "a*": 0, "b*": 4, "C*": 4}, "sunlight_absorbed_by_an_opaque_piece_percent": 35, "daylight_through_a_10_nm_film_percent": 35, "width_of_hyperbolic_range_eV": 0.0, "absorption_of_a_small_sphere_in_water_um2_per_um3": {"400 to 700 nm": 25, "700 to 1350 nm": 6.0}, "mean_interband_ε2_from_800_to_2500_nm": 37}, "structure": {"cell": {"a": 9.426, "b": 4.229, "c": 8.608, "beta": 116.78}, "sites": [["Ca", "2a", 0, 0, 0], ["Sc", "2c", 0, 0, 0.5], ["Ag", "4i", 0.2427, 0, 0.8619], ["Ag", "4i", 0.2524, 0, 0.3825], ["Ag", "4i", 0.498, 0, 0.2599]], "relaxed_in": "r²SCAN", "starting_structure": "a calculated one from the Alexandria database"}, "ground_state": {"method": "r²SCAN", "program": "dft", "energy_above_hull_meV_per_atom": 67, "magnetic_order": "none"}, "notes_on_the_results": {"notes": ["The free electrons' plasma energy is 4.63 eV (5.1 along b, 4.7 at 30° from c and 4.1 at 57° from a). The plasmon is given for light polarised in the direction in which the crystal conducts best. That polarisation's ε₁ first rises through zero at 4.78 eV, but with an ε₂ of 4.6 that is too damped to count as a plasmon. With such a loss a zero counts only if its width is under a fifth of its energy, and this one's width is 3.54 eV. The lowest zero that is sharp, or has little loss, is the plasmon at 9.49 eV.", "For light polarised in the direction in which the crystal conducts best, the ε₂ of the transitions between bands is already over 1 at 0.3 eV, the lowest energy that is looked at, so no onset is given. A clear window, in which it stays under 1 just above the plasmon, is looked for only where the plasmon lies under 5 eV.", "At 633 nm, by axis, ε is −10 + 8.8i along b, −9.5 + 12i at 3° from c and 3.2 + 12i nearly perpendicular to the bc plane. Depending on the polarisation, the reflectance runs from 42 to 69%, a contrast of 28 points by the unrounded values.", "The absorption of a small sphere of it in water has no strong, clear peak between 0.5 and 5 eV, but rises to 70 μm² per μm³ by 5 eV. The sphere's plasmon needs ε₁ near −3.5 and a small ε₂.", "From 1.64 eV to 2.48 eV, ε₁ is negative for one polarisation and positive for another, and that is the widest of several such stretches. But to count as hyperbolic it has to be larger in size than ε₂ in both, and no such range is 0.05 eV wide. Within that stretch it comes nearest at 2.08 eV, where ε is −7.8 + 9.0i along b and 4.4 + 14i nearly perpendicular to the bc plane."]}, "run_times": {"this_property": ["r²SCAN single point with independent-particle optics (8 atoms, 400 k-points, 200-point k-mesh for the optics, 124 bands, k·p interpolation between the k-points): 3.9 min on 4 vCPUs (Intel Xeon)."]}}